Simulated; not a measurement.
{"material": "amorphous SiO₂/largely crystalline HfO₂ with an oxide layer of 75% Ca and 25% Na", "family": "dipole layers between amorphous silica and largely crystalline hafnia", "design": {"dopant": "Ca", "codopant": "Na", "share": 25}, "added_cations_1e14_per_cm2": {"Ca": 5.44, "Na": 1.81}, "method": "Learned potentials made this structure. NEP89 quenched the two films, and PET-MAD relaxed them, and then, with every mass set to 25 u, melted the middle of the stack at 5000 K, held it at 3200 K for 4.5 ps, cooled it to 1400 K in 9 ps and then to 100 K, and relaxed it. r²SCAN at 500 eV (PAW, Γ point, dipole correction) then relaxed it for up to 12 steps, towards 0.12 eV/Å. Atoms tagged 0 stayed where the potentials put them, and those tagged 2 moved as one body. The undoped stacks' and crystalline oxides' values were calculated beforehand in the DFT code, with the same PAW files. A threshold shift is the vacuum step of a blank, which is the same stack with a layer of HfO₂, less this stack's.", "check_against_measurements": "This method missed its check: for six elements, differences between mean shifts were 0.32 V off, where 0.25 was allowed and predicting no change gives 0.44. That supports a large change's direction, and not its size. The other quantities are unchecked. No measured shift was compared for Ca. No measured shift was compared for Na.", "limits": "There is no silicon channel, gate metal or fixed charge, and the layer was put at the interface by hand. The potentials have no explicit long-range electrostatics. PET-MAD's energies favour large dipoles more than r²SCAN's do, so it probably exaggerates differences between layers. The slab's free faces can set its gap. The melt's height is fixed by an assumed volume for each oxide, which the added thickness mostly repeats.", "note": "This is one small glass. Its step scatters from glass to glass by 0.6 to 1.2 V, depending on the layer, so only the mean of many is a prediction. A state's shares are as the DFT code divides it among the atoms, and another division would give other shares.", "zero_of_the_shifts": "The blank only adds HfO₂ to HfO₂, which should shift nothing, yet its vacuum step lies 0.26 ± 0.05 V from that of the stack with no layer, for an unknown cause. So the zero of these shifts is unsure by about that much, and those from the blank were mostly more negative than the measured ones.", "threshold_shift_of_all_cells_V": {"mean": -1.138, "standard_error": 0.086, "cells": 128, "mean_from_the_stack_with_no_layer": -0.874}, "r2SCAN": {"vacuum_step_hafnia_less_silica_eV": -0.065, "slab_gap_eV": 3.819, "highest_filled_state_shares": {"O": 0.95, "Si": 0.01, "Hf": 0.01, "Ca": 0.02, "Na": 0.0}, "lowest_empty_state_shares": {"O": 0.66, "Si": 0.2, "Hf": 0.02, "Ca": 0.11, "Na": 0.01}, "threshold_shift_V": -1.357, "largest_force_left_eV_per_angstrom": 0.12, "dopants": {"Ca": {"effective_coordination_number": 4.38, "oxygen_bond_angstrom": 2.316, "share_of_its_oxygens_on_Si": 0.87, "share_of_its_oxygens_on_Hf": 0.52}, "Na": {"effective_coordination_number": 4.59, "oxygen_bond_angstrom": 2.383, "share_of_its_oxygens_on_Si": 0.45, "share_of_its_oxygens_on_Hf": 0.82}}, "Si_O_Si_bridges": 39, "oxygens_on_one_Si": 19, "O_O_bonds": 0}, "structure_from_the_learned_potentials": {"cell_angstrom": [10.5, 10.5, 29.0], "elements": "O O Si O O O O O O Si Si O Si Si Si O O O Si O O O Si O O O Si Si O O Si O O O Si O Si O O Si O O O O O Si O Si O Si Si O O Si Si Si O O O O O Si O O O O Si Si O O O O Hf Hf O Hf O O Hf O Hf O O Hf Hf O Hf O Hf O O O O O O Hf O O O O O Hf O Hf O O Hf Hf O O Hf O O O O O O O O O Hf O O O O Hf O O Hf Hf Hf O O Hf O Hf Hf O O O O O Hf O Ca O Ca Na Na O Ca Ca Ca O O Ca O O O", "tags": "100001000111110101000100000111101001000111011101100111001001000100101010111212121111222121222211111122111121212122212122121122121111222222221122111111111111111", "positions_angstrom": [[5.136, 4.264, 10.406], [2.27, 1.735, 8.645], [4.449, 5.534, 6.448], [8.019, 7.15, 5.455], [8.524, 3.012, 6.68], [0.036, 6.482, 11.143], [5.318, 6.712, 5.707], [0.569, 9.319, 8.895], [6.514, 10.289, 7.945], [2.86, 0.869, 9.894], [5.284, 6.695, 14.051], [5.989, 8.426, 10.078], [8.443, 2.487, 16.683], [0.697, 1.051, 12.167], [6.81, 8.898, 8.763], [7.247, 6.682, 17.213], [5.598, 1.404, 6.082], [8.33, 9.074, 9.38], [6.651, 0.181, 6.347], [6.735, 7.722, 7.653], [9.37, 0.597, 8.099], [1.486, 0.039, 13.363], [8.494, 4.187, 7.792], [1.124, 5.967, 8.571], [9.398, 8.479, 7.146], [2.342, 7.92, 7.424], [1.857, 1.486, 7.057], [9.955, 3.311, 10.413], [4.107, 1.692, 10.544], [3.669, 6.674, 14.069], [5.677, 7.016, 16.833], [7.057, 4.287, 8.492], [3.357, 3.613, 12.27], [2.818, 5.676, 6.354], [5.484, 4.293, 8.837], [8.27, 1.24, 17.818], [4.62, 2.615, 6.58], [8.17, 0.663, 5.91], [8.886, 5.684, 7.376], [5.84, 8.785, 11.812], [1.175, 2.431, 13.1], [5.979, 7.292, 12.622], [1.88, 10.378, 6.826], [2.607, 6.235, 10.719], [10.304, 1.781, 10.835], [1.2, 5.719, 10.224], [4.791, 5.529, 8.043], [2.091, 3.756, 13.287], [4.256, 9.021, 11.798], [1.972, 9.331, 8.059], [1.638, 6.504, 7.104], [8.66, 3.67, 11.296], [4.762, 0.212, 17.824], [0.007, 6.266, 12.782], [9.27, 1.555, 6.776], [6.573, 7.714, 6.033], [6.081, 5.283, 14.265], [0.367, 1.914, 6.498], [4.869, 4.063, 5.848], [5.932, 2.738, 12.292], [4.868, 2.918, 8.182], [9.285, 6.987, 6.494], [3.149, 9.836, 9.051], [6.958, 9.814, 12.218], [9.59, 3.572, 8.82], [6.321, 9.27, 5.56], [4.617, 2.995, 11.436], [9.541, 9.507, 8.402], [1.833, 0.488, 11.037], [3.066, 2.214, 6.26], [0.86, 4.154, 10.534], [0.346, 6.641, 6.102], [2.885, 1.357, 17.74], [8.418, 4.113, 19.487], [10.24, 9.758, 15.535], [3.122, 0.729, 22.008], [6.528, 0.574, 19.803], [8.371, 9.821, 21.529], [6.091, 1.792, 18.041], [6.62, 7.416, 23.542], [1.25, 4.422, 19.224], [6.853, 2.534, 16.233], [3.303, 8.363, 19.688], [8.085, 7.125, 19.017], [10.121, 5.977, 22.019], [3.117, 4.603, 23.493], [8.374, 3.312, 23.115], [5.778, 7.642, 15.319], [4.872, 8.564, 23.113], [6.97, 8.681, 19.527], [1.372, 7.093, 21.727], [4.87, 1.848, 21.722], [4.872, 7.095, 21.724], [3.119, 9.853, 23.476], [4.638, 5.765, 16.962], [8.432, 10.266, 19.282], [8.996, 6.046, 13.31], [1.829, 5.339, 17.354], [10.233, 0.199, 19.926], [9.673, 5.913, 19.613], [10.12, 7.415, 23.542], [3.121, 5.976, 22.019], [4.438, 2.739, 17.51], [3.019, 6.913, 18.188], [9.507, 2.222, 15.534], [10.141, 3.294, 19.698], [6.62, 5.979, 22.016], [0.374, 8.435, 16.846], [10.125, 2.162, 23.536], [2.128, 2.802, 18.815], [8.371, 8.567, 23.114], [4.944, 7.992, 17.899], [8.376, 4.571, 21.536], [1.375, 1.847, 21.717], [1.367, 9.819, 21.529], [1.142, 7.734, 18.656], [6.624, 9.859, 23.485], [0.834, 7.391, 13.611], [4.877, 9.82, 21.53], [10.126, 4.605, 23.493], [1.568, 9.508, 19.546], [3.121, 2.159, 23.542], [3.132, 0.396, 19.82], [1.518, 10.18, 17.698], [4.867, 4.569, 21.536], [4.871, 3.312, 23.117], [6.904, 5.792, 19.861], [6.622, 4.606, 23.487], [0.507, 0.96, 14.91], [4.975, 9.491, 19.41], [1.781, 6.035, 15.32], [2.916, 5.642, 19.77], [8.37, 7.096, 21.725], [10.123, 0.728, 22.009], [6.621, 2.165, 23.538], [1.372, 8.563, 23.113], [6.621, 0.73, 22.01], [3.124, 7.413, 23.545], [10.121, 9.857, 23.484], [8.373, 1.847, 21.722], [2.655, 4.137, 14.767], [2.106, 1.527, 15.932], [1.374, 3.312, 23.115], [1.372, 4.568, 21.534], [3.838, 7.704, 9.919], [0.986, 4.99, 13.247], [2.641, 8.684, 13.318], [9.116, 9.067, 13.543], [4.851, 4.426, 19.297], [9.21, 8.742, 18.174], [7.174, 4.98, 12.218], [7.878, 1.442, 11.994], [4.803, 3.834, 15.595], [8.698, 3.965, 17.358], [10.393, 6.642, 15.989], [8.471, 5.569, 15.546], [2.309, 7.735, 16.262], [9.758, 0.737, 12.997], [6.699, 3.149, 19.295]]}, "structure_after_r2SCAN": {"cell_angstrom": [10.5, 10.5, 29.0], "elements": "O O Si O O O O O O Si Si O Si Si Si O O O Si O O O Si O O O Si Si O O Si O O O Si O Si O O Si O O O O O Si O Si O Si Si O O Si Si Si O O O O O Si O O O O Si Si O O O O Hf Hf O Hf O O Hf O Hf O O Hf Hf O Hf O Hf O O O O O O Hf O O O O O Hf O Hf O O Hf Hf O O Hf O O O O O O O O O Hf O O O O Hf O O Hf Hf Hf O O Hf O Hf Hf O O O O O Hf O Ca O Ca Na Na O Ca Ca Ca O O Ca O O O", "tags": "100001000111110101000100000111101001000111011101100111001001000100101010111212121111222121222211111122111121212122212122121122121111222222221122111111111111111", "positions_angstrom": [[5.233, 4.211, 10.418], [2.27, 1.735, 8.645], [4.449, 5.534, 6.448], [8.019, 7.15, 5.455], [8.524, 3.012, 6.68], [0.192, 6.534, 10.98], [5.318, 6.712, 5.707], [0.569, 9.319, 8.895], [6.514, 10.289, 7.945], [2.912, 0.86, 9.855], [5.324, 6.678, 13.767], [5.902, 8.567, 10.058], [8.36, 2.484, 16.231], [0.758, 1.011, 12.046], [6.81, 8.898, 8.763], [7.27, 6.715, 16.831], [5.598, 1.404, 6.082], [8.33, 9.047, 9.374], [6.651, 0.181, 6.347], [6.735, 7.722, 7.653], [9.37, 0.597, 8.099], [1.626, 0.142, 13.337], [8.494, 4.187, 7.792], [1.124, 5.967, 8.571], [9.398, 8.479, 7.146], [2.342, 7.92, 7.424], [1.857, 1.486, 7.057], [9.99, 3.244, 10.386], [4.194, 1.64, 10.476], [3.722, 6.573, 13.761], [5.695, 7.017, 16.484], [7.057, 4.287, 8.492], [3.306, 3.536, 12.095], [2.818, 5.676, 6.354], [5.484, 4.293, 8.837], [8.247, 1.226, 17.349], [4.62, 2.615, 6.58], [8.17, 0.663, 5.91], [8.886, 5.684, 7.376], [5.91, 8.861, 11.791], [1.069, 2.464, 12.918], [6.023, 7.264, 12.345], [1.88, 10.378, 6.826], [2.772, 6.011, 10.591], [10.386, 1.716, 10.695], [1.31, 5.636, 10.162], [4.791, 5.529, 8.043], [2.042, 3.734, 13.098], [4.352, 9.16, 12.026], [1.972, 9.331, 8.059], [1.638, 6.504, 7.104], [8.724, 3.589, 11.324], [4.728, 0.207, 17.4], [0.104, 6.384, 12.606], [9.27, 1.555, 6.776], [6.573, 7.714, 6.033], [6.205, 5.326, 14.011], [0.367, 1.914, 6.498], [4.869, 4.063, 5.848], [5.88, 2.698, 12.365], [4.868, 2.918, 8.182], [9.285, 6.987, 6.494], [3.149, 9.836, 9.051], [7.081, 9.816, 12.21], [9.59, 3.572, 8.82], [6.321, 9.27, 5.56], [4.644, 2.945, 11.4], [9.541, 9.507, 8.402], [1.905, 0.427, 10.986], [3.066, 2.214, 6.26], [0.882, 4.106, 10.508], [0.346, 6.641, 6.102], [2.875, 1.426, 17.427], [8.395, 4.108, 19.063], [10.102, 9.724, 15.279], [3.102, 0.739, 21.577], [6.509, 0.58, 19.368], [8.352, 9.831, 21.098], [6.067, 1.769, 17.62], [6.601, 7.426, 23.111], [1.243, 4.445, 18.875], [6.779, 2.499, 15.788], [3.293, 8.404, 19.294], [8.088, 7.135, 18.668], [10.102, 5.987, 21.588], [3.098, 4.613, 23.062], [8.355, 3.322, 22.684], [5.732, 7.711, 14.988], [4.853, 8.574, 22.682], [6.961, 8.692, 19.125], [1.353, 7.103, 21.296], [4.851, 1.857, 21.291], [4.852, 7.105, 21.293], [3.1, 9.863, 23.045], [4.66, 5.765, 16.581], [8.422, 10.273, 18.864], [9.056, 6.249, 13.04], [1.855, 5.354, 17.021], [10.216, 0.229, 19.486], [9.679, 5.909, 19.217], [10.1, 7.425, 23.111], [3.102, 5.986, 21.588], [4.43, 2.746, 17.111], [3.048, 6.937, 17.85], [9.34, 2.244, 14.998], [10.124, 3.289, 19.214], [6.601, 5.989, 21.585], [0.359, 8.384, 16.498], [10.106, 2.172, 23.105], [2.224, 2.87, 18.568], [8.352, 8.577, 22.683], [4.959, 7.989, 17.542], [8.357, 4.581, 21.105], [1.356, 1.857, 21.286], [1.348, 9.828, 21.098], [1.151, 7.728, 18.288], [6.604, 9.869, 23.054], [0.996, 7.479, 13.391], [4.857, 9.83, 21.099], [10.107, 4.615, 23.062], [1.549, 9.534, 19.123], [3.102, 2.169, 23.111], [3.1, 0.418, 19.4], [1.525, 10.155, 17.251], [4.848, 4.579, 21.106], [4.851, 3.322, 22.686], [6.879, 5.786, 19.422], [6.602, 4.616, 23.056], [0.418, 0.933, 14.744], [4.978, 9.499, 19.002], [1.844, 5.989, 15.035], [2.939, 5.676, 19.4], [8.351, 7.106, 21.294], [10.104, 0.738, 21.578], [6.602, 2.175, 23.107], [1.352, 8.572, 22.683], [6.602, 0.74, 21.58], [3.104, 7.423, 23.114], [10.101, 9.867, 23.053], [8.353, 1.856, 21.292], [2.667, 4.101, 14.544], [1.926, 1.721, 15.741], [1.355, 3.321, 22.684], [1.352, 4.577, 21.103], [3.692, 7.86, 10.306], [0.981, 5.034, 13.111], [2.82, 8.848, 13.725], [9.076, 8.953, 13.297], [4.821, 4.391, 18.877], [9.226, 8.726, 17.827], [7.259, 5.064, 11.98], [7.889, 1.493, 12.249], [4.855, 3.8, 15.179], [8.643, 3.945, 16.914], [10.426, 6.592, 15.659], [8.502, 5.573, 15.216], [2.348, 7.766, 15.886], [9.848, 0.553, 12.792], [6.694, 3.134, 18.857]]}, "run_times": ["melt and quench of 2 cells with the learned potential PET-MAD, 64 runs (159 atoms): 2,047 to 5,089 s each on 4 vCPUs (AMD EPYC, Intel Xeon).", "r²SCAN relaxation, 128 runs (159 atoms): 94 to 1,174 s each on 16 vCPUs (AMD EPYC, Intel Xeon).", "HSE06 single point, 4 runs (159 atoms): 416 to 817 s each on 16 vCPUs (AMD EPYC, Intel Xeon)."]}